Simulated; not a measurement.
{"formula": "LiTlZn2Br6", "space_group": "C2/c", "property": "relaxed structure and formation energy", "method": {"name": "r²SCAN+rVV10", "program": "our DFT code"}, "notes": ["The values with spin–orbit coupling rest on a further run, with no atom moved. All the others leave it out. In our tests on six compounds, our DFT code and VASP differed by 0.01 eV per atom on average in the coupling's effect on the formation energy.", "The hull is built from a list of measured and predicted phases of these elements, in the same method. Most of those were relaxed by a learned potential and then loosely by DFT, which in a few left the potential's cell as it was.", "Without spin–orbit coupling, which lowers free atoms of Tl, Pb, Bi and Po, the cohesive energy is too high.", "A label such as Br1 counts that element's sites, in the structure's order.", "The formation energy is relative to bcc Li, hcp Tl, hcp Zn and solid Br₂.", "Our list of phases has no other structure of this formula, so none was compared.", "Without spin–orbit coupling, the gap in r²SCAN+rVV10 of a halide of Tl or Pb is typically about 10% too narrow."], "caution": "Some of these results are doubtful; see the notes after them.", "structure": {"cell": {"a": 14.05, "b": 12.425, "c": 7.533, "beta": 111.96}, "sites": [["Li", "4e", 0, 0.1881, 0.25], ["Tl", "4e", 0, 0.8374, 0.25], ["Zn", "8f", 0.1939, 0.4334, 0.7017], ["Br", "8f", 0.1221, 0.0561, 0.1686], ["Br", "8f", 0.1333, 0.2686, 0.536], ["Br", "8f", 0.1323, 0.4208, 0.9693]], "relaxed_in": "r²SCAN+rVV10", "before_relaxation": {"source": "a calculated one from the Alexandria database", "space_group": "C2/c", "cell": {"a": 14.033, "b": 14.003, "c": 7.571, "beta": 109.8}, "sites": [["Li", "4e", 0, 0.2183, 0.25], ["Tl", "4e", 0, 0.8766, 0.25], ["Zn", "8f", 0.1938, 0.4257, 0.6928], ["Br", "8f", 0.1214, 0.0807, 0.1971], ["Br", "8f", 0.1214, 0.2731, 0.5647], ["Br", "8f", 0.1361, 0.4417, 0.9706]]}}, "values": {"formation_energy_eV_per_atom": -1.092, "energy_above_hull_meV_per_atom": 60, "cohesive_energy_eV_per_atom": 2.71, "band_gap_eV": 3.5, "gap_is_direct": true, "least_direct_gap_eV": 3.5, "density_g_per_cm3": 4.47, "volume_Å3_per_atom": 30.49, "magnetic_order": "none", "formation_energy_with_spin_orbit_eV_per_atom": -1.072, "band_gap_with_spin_orbit_eV": 3.46, "least_direct_gap_with_spin_orbit_eV": 3.48, "dimensions_of_bonding": 3, "is_polar": false, "nearest_neighbours_Å": {"Zn–Br": 2.38, "Li–Br": 2.48, "Tl–Br": 3.18}, "neighbours": {"Li": "4 Br (2 at 2.48 and 2 at 2.61 Å) [LiBr₄, with angles of 96, 102, 114 and 132°]", "Tl": "8 Br at 3.18 to 3.77 Å and 2 Li at 3.78 Å", "Zn": "4 Br at 2.38 to 2.48 Å [ZnBr₄ tetrahedron, angles 102 to 120°]", "Br1": "1 Zn at 2.40 Å, 1 Li at 2.61 Å and 2 Tl at 3.25 and 3.39 Å", "Br2": "1 Zn at 2.38 Å, 1 Li at 2.48 Å and 1 Tl at 3.18 Å", "Br3": "2 Zn at 2.44 and 2.48 Å (113° apart) and 1 Tl at 3.77 Å"}, "lowest_mixture_of_other_formulas": [{"formula": "Li2ZnBr4", "space_group": "Pnma", "share_of_atoms": 0.35, "formation_energy_eV_per_atom": -1.426, "structure_is_from": "the Materials Project"}, {"formula": "Tl2ZnBr4", "space_group": "P2_1/m", "share_of_atoms": 0.35, "formation_energy_eV_per_atom": -0.998, "structure_is_by_analogy": true}, {"formula": "ZnBr2", "space_group": "I4_1/acd", "share_of_atoms": 0.3, "formation_energy_eV_per_atom": -1.011, "structure_is_from": "the Materials Project"}], "energy_above_that_mixture_meV_per_atom": 60}, "notes_on_the_results": {"notes": ["DFT reaches this structure both by itself and after a learned potential has taken the relaxation's first steps. No distortion of lower symmetry was looked for, except any that an order of spins or orbitals brings, so the crystal may be unstable against one.", "The crystal's relaxation moved far from the starting structure.", "Through its 4 Br, Li shares edges with 3 Tl, and corners with 4 Zn. Through its 8 Br, Tl shares edges with 3 Li, 2 Tl and 2 Zn, and corners with 6 Zn. Through its 4 Br, Zn shares an edge with 1 Tl, and corners with 2 Li, 3 Tl and 2 Zn (Zn–Br–Zn 113°).", "No moments survive from a start with parallel spins.", "The band gap is direct, at Γ."], "on_the_method": {"known_error": "On compounds with a large volume per atom in our tests, it missed measured formation enthalpies by 0.06 eV per atom and volumes by 1.7% on average. Its competing phases and elements may have used any of our builds. Put on one zero, their energies agreed within 0.13 meV per atom in nine of ten, but about one magnetic run in fifty ended in another state."}}, "run_times": {"relaxation_and_ground_state": ["The learned potential PET-MAD, first guess at the structure, which DFT may not use (20 atoms): 18 s on 4 vCPUs (AMD EPYC).", "Our DFT code, r²SCAN+rVV10 single point, 2 runs (20 atoms, 18 k-points, spin-polarised): 13 to 15 s each on 16 vCPUs (Intel Xeon).", "Our DFT code, r²SCAN+rVV10 single point (20 atoms, 12 k-points): 18 s on 4 vCPUs (Intel Xeon).", "Our DFT code, r²SCAN+rVV10 relaxation, 4 runs (20 atoms): from 12 s (12 k-points, 4 steps) to 26 s (18 k-points, 9 steps) on 16 vCPUs, summing to 80 s.", "Our DFT code, r²SCAN+rVV10 single point with band energies, 2 runs (20 atoms, 18 k-points): 11 s (bands at 5 k-points) and 15 s (bands at 50 k-points) on 16 vCPUs (Intel Xeon).", "Our DFT code, r²SCAN+rVV10+SOC single point with band energies (20 atoms, 12 k-points, bands at 9 k-points): 13 s on 16 vCPUs (Intel Xeon).", "Together these used 42 vCPU-minutes."]}}